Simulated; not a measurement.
{"formula": "Ga2SbAs", "space_group": "P-4m2", "property": "effective masses", "method": {"name": "r²SCAN+rVV10 without spin–orbit coupling or phonons, as the bare bands' conductivity masses, averaged over each edge's carriers at 300 K", "program": "The DFT code and BoltzTraP2 26.3.1", "known_error": "In our tests against HSE06 with spin–orbit coupling, r²SCAN's mean masses were 8% off for the electrons of 12 semiconductors and 13% off for the holes of nine, which were mostly too light."}, "notes": ["A carrier's mass is the harmonic mean over directions.", "The distance to the next band is the least at one k-point, among the states within 0.1 eV of the edge.", "A density-of-states mass gives the effective density of states at 300 K, and can lie under the conductivity mass where a band isn't parabolic.", "Spin–orbit coupling on its heavy atoms can change the masses markedly.", "Spin–orbit coupling splits a degenerate valence top, and can make the holes' density-of-states mass lighter.", "The remaining notes are on the crystal's structure and ground state.", "The ground state's two gaps alone don't show whether spin–orbit coupling has inverted the bands.", "With spin–orbit coupling a gap in r²SCAN+rVV10 is usually too narrow, unless the bands are inverted, so it needn't be nearer the real one than the gap without."], "caution": "The crystal's structure or ground state is in some doubt; see the notes after the results.", "values": {"electron_mass_mₑ": 0.046, "electron_masses_by_direction_mₑ": {"in the ab plane": 0.045, "along c": 0.048}, "electron_density_of_states_mass_mₑ": 0.038, "effective_density_of_conduction_states_at_300_K_per_cm3": 1.9e+17, "conduction_bottom_at": "Γ", "distance_to_the_next_conduction_band_eV": 0.95, "hole_mass_mₑ": 0.27, "hole_masses_by_direction_mₑ": {"in the ab plane": 0.25, "along c": 0.31}, "hole_density_of_states_mass_mₑ": 0.69, "effective_density_of_valence_states_at_300_K_per_cm3": 1.4e+19, "valence_top_at": "Γ", "distance_to_the_next_valence_band_eV": 0.0}, "structure": {"cell": {"a": 4.157, "c": 5.88}, "sites": [["Ga", "2g", 0, 0.5, 0.2672], ["Sb", "1a", 0, 0, 0], ["As", "1c", 0.5, 0.5, 0.5]], "relaxed_in": "r²SCAN+rVV10", "starting_structure": "an ordered model of a disordered alloy, made by putting other elements into a structure from the Materials Project or the Crystallography Open Database and relaxing it with the learned potential PET-OMat"}, "ground_state": {"method": "r²SCAN+rVV10", "program": "dft", "energy_above_hull_meV_per_atom": 35, "magnetic_order": "none"}, "notes_on_the_results": {"notes": ["Two bands meet at the valence top.", "The remaining notes are on the crystal's structure and ground state.", "In r²SCAN+rVV10, a gap as narrow as this crystal's is often half the real one, or less."]}, "run_times": {"this_property": ["r²SCAN+rVV10 single point with band energies, 7 runs (4 atoms, 216 k-points): from 6 s (bands at 1 k-point) to 14 s (bands at 320 k-points) on 4 vCPUs (AMD EPYC), summing to 70 s.", "BoltzTraP2, band interpolation and Boltzmann transport (4 atoms, 4 bands, 661 irreducible k-points): 22 s on 4 vCPUs (Intel Xeon).", "Together these used 6.1 vCPU-minutes."]}}